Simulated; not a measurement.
{"formula": "WMn5", "space_group": "F-43m", "property": "plasma frequency and Fermi velocity", "method": {"name": "r²SCAN", "program": "The DFT code and BoltzTraP2 26.3.1", "known_error": "In our tests on 28 metals, its plasma frequencies missed the measured ones by 13% in the median and were mostly too high, most of all in the magnets Fe and FeSn, at 1.7 and 2.6 times the measured."}, "notes": ["BoltzTraP2 interpolated the bands from 144 irreducible k-points. The sums over the Fermi surface are at 300 K, without spin–orbit coupling, averaged over magnetic domains. The plasma frequency is Drude's, unscreened. All electrons are taken to have one mean free path λ, which isn't calculated. Correlations that make electrons heavier are left out.", "These are the figures of the magnetic order that is given, and can change much with that order.", "The remaining notes are on the crystal's structure and ground state.", "r²SCAN can give a metal moments that are too large, or that the real one lacks, and can choose the wrong order.", "r²SCAN's large moments on Mn made several metals' volumes over 5% too large in our tests."], "caution": "The crystal's structure or ground state is in some doubt; see the notes after the results.", "structure": {"cell": {"a": 6.747}, "sites": [["W", "4a", 0, 0, 0], ["Mn", "4c", 0.25, 0.25, 0.25], ["Mn", "16e", 0.6234, 0.6234, 0.6234]], "relaxed_in": "r²SCAN", "starting_structure": "a calculated one from the Alexandria database"}, "values": {"plasma_frequency_eV": 2.54, "rms_fermi_velocity_1e5_m_per_s": 2.16, "resistivity_times_mean_free_path_1e-16_ohm_m2": 17.4}, "ground_state": {"method": "r²SCAN", "program": "dft", "energy_above_hull_meV_per_atom": 147, "magnetic_order": "antiferromagnetic"}, "notes_on_the_results": {"notes": ["On their own k-mesh, these sums have 0.68 states per eV and atom at the Fermi level.", "The remaining notes are on the crystal's structure and ground state.", "In its magnetic order, a distortion strains the crystal by up to 1.3% and shifts atoms by up to 0.04 Å, which is averaged out in the structure that is given."]}, "run_times": {"this_property": ["r²SCAN single point with band energies, 3 runs (12 atoms, 576 k-points, spin-polarised): from 22 s (bands at 60 k-points) to 60 s (bands at 320 k-points) on 16 vCPUs (AMD EPYC), summing to 1.9 min.", "BoltzTraP2, band interpolation and Boltzmann transport, 2 runs (12 atoms, 14 bands): 5 s (60 irreducible k-points) and 5 s (144 irreducible k-points) on 4 vCPUs (AMD EPYC).", "Together these used 31 vCPU-minutes."]}}